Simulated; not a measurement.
{"formula": "KNaSrCl4", "space_group": "Imma", "property": "relaxed structure and formation energy", "method": {"name": "r²SCAN+rVV10", "program": "dft"}, "notes": ["A learned potential took the relaxation's first steps, and DFT finished it. No distortion of lower symmetry was looked for, except any that an order of spins or orbitals brings, so the crystal may be unstable against one.", "The hull is built from a list of measured and predicted phases of these elements, in the same method. Most of those were relaxed by a learned potential and then loosely by DFT, which in a few left the potential's cell as it was.", "A label such as Cl1 counts that element's sites, in the structure's order.", "The formation energy is relative to bcc K, bcc Na, fcc Sr (ferromagnetic in r²SCAN+rVV10, unlike the real metal; the moments lower that metal by about 8 meV per Sr atom) and Cl₂ molecules.", "Our list of phases has no other structure of this formula, so none was compared.", "The gap of a halide in r²SCAN+rVV10 is typically 25 to 35% too narrow, by our tests."], "caution": "Some of these results are doubtful; see the notes after them.", "structure": {"cell": {"a": 9.447, "b": 9.117, "c": 9.539}, "sites": [["K", "4e", 0, 0.25, 0.5848], ["Na", "4c", 0.25, 0.25, 0.25], ["Sr", "4a", 0, 0, 0], ["Cl", "8h", 0, 0.0597, 0.2922], ["Cl", "8i", 0.1882, 0.25, -0.0307]], "relaxed_in": "r²SCAN+rVV10", "before_relaxation": {"source": "a calculated one from the Alexandria database", "space_group": "Imma", "cell": {"a": 8.713, "b": 8.877, "c": 12.34}, "sites": [["K", "4e", 0, 0.25, 0.6363], ["Na", "4c", 0.25, 0.25, 0.25], ["Sr", "4a", 0, 0, 0], ["Cl", "8h", 0, 0.0369, 0.2329], ["Cl", "8i", 0.2191, 0.25, 0.008]]}}, "values": {"formation_energy_eV_per_atom": -2.463, "energy_above_hull_meV_per_atom": 69, "cohesive_energy_eV_per_atom": 3.78, "band_gap_eV": 5.36, "gap_is_direct": true, "least_direct_gap_eV": 5.36, "density_g_per_cm3": 2.36, "volume_Å3_per_atom": 29.34, "magnetic_order": "none", "dimensions_of_bonding": 3, "is_polar": false, "nearest_neighbours_Å": {"Na–Cl": 2.74, "Sr–Cl": 2.84, "K–Cl": 2.99}, "neighbours": {"K": "6 Cl (2 at 2.99, 2 at 3.06 and 2 at 3.29 Å)", "Na": "6 Cl (2 at 2.74 and 4 at 2.96 Å) [NaCl₆ octahedron, angles 72 to 108°]", "Sr": "6 Cl (2 at 2.84 and 4 at 2.91 Å) [SrCl₆ octahedron, angles 75 to 105°]", "Cl1": "1 Sr at 2.84 Å, 2 Na at 2.96 Å and 2 K at 3.06 and 3.29 Å", "Cl2": "1 Na at 2.74 Å, 2 Sr at 2.91 Å and 1 K at 2.99 Å"}, "shortest_distances_of_other_pairs_Å": {"K–Na": 3.97}, "lowest_mixture_of_other_formulas": [{"formula": "KSr2Cl5", "space_group": "P2_1/c", "share_of_atoms": 0.571, "formation_energy_eV_per_atom": -2.785, "structure_is_from": "the Materials Project"}, {"formula": "NaCl", "space_group": "Fm-3m", "share_of_atoms": 0.286, "formation_energy_eV_per_atom": -2.147, "structure_is_from": "the Materials Project"}, {"formula": "KCl", "space_group": "Fm-3m", "share_of_atoms": 0.143, "formation_energy_eV_per_atom": -2.288, "structure_is_from": "the Materials Project"}], "energy_above_that_mixture_meV_per_atom": 69}, "notes_on_the_results": {"notes": ["The crystal's relaxation moved far from the starting structure.", "Through its 6 Cl, Na shares edges with 2 Na and 4 Sr. Through its 6 Cl, Sr shares edges with 4 Na and 2 Sr. That count leaves out K.", "No moments survive from a start with parallel spins.", "The band gap is direct, at Γ."], "on_the_method": {"known_error": "On compounds with a large volume per atom in our tests, it missed measured formation enthalpies by 0.06 eV per atom and volumes by 1.7% on average. Its competing phases and elements may have used any of our builds. Put on one zero, their energies agreed within 0.13 meV per atom in nine of ten, but about one magnetic run in fifty ended in another state."}}, "run_times": {"relaxation_and_ground_state": ["The learned potential PET-MAD, first guess at the structure, which DFT may not use (14 atoms): 16 s on 4 vCPUs (Intel Xeon).", "r²SCAN+rVV10 single point, 2 runs (14 atoms): 18 s (3×3×3 k-mesh, spin-polarised) and 22 s (96 k-points) on 4 vCPUs (Intel Xeon).", "r²SCAN+rVV10 relaxation, 2 runs (14 atoms, 3×3×3 k-mesh): 22 s (11 steps) and 23 s (2 steps) on 16 vCPUs (Intel Xeon).", "r²SCAN+rVV10 single point with band energies (14 atoms, 3×3×3 k-mesh, bands at 55 k-points): 10 s on 16 vCPUs (Intel Xeon).", "r²SCAN+rVV10 single point with band energies (14 atoms, 3×3×3 k-mesh, bands at 18 k-points): 16 s on 4 vCPUs (Intel Xeon).", "Together these used 19 vCPU-minutes."]}}